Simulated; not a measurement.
{"formula": "PtSnSe4", "space_group": "C2/m", "property": "effective masses", "method": {"name": "r²SCAN+rVV10 without spin–orbit coupling or phonons, as the bare bands' conductivity masses, averaged over each edge's carriers at 300 K", "program": "The DFT code and BoltzTraP2 26.3.1", "known_error": "In our tests against HSE06 with spin–orbit coupling, r²SCAN's mean masses were 8% off for the electrons of 12 semiconductors and 13% off for the holes of nine, which were mostly too light."}, "notes": ["The layers lie in the bc plane.", "A carrier's mass is the harmonic mean over directions.", "The distance to the next band is the least at one k-point, among the states within 0.1 eV of the edge.", "Spin–orbit coupling on its heavy atoms can change the masses markedly.", "Coordinates of k are in the reciprocal axes of the conventional cell."], "caution": "Some of these results are doubtful; see the notes after them.", "structure": {"cell": {"a": 11.817, "b": 3.775, "c": 6.51, "beta": 100.85}, "sites": [["Pt", "2a", 0, 0, 0], ["Sn", "2d", 0, 0.5, 0.5], ["Se", "4i", 0.129, 0, 0.3553], ["Se", "4i", 0.3808, 0, 0.1054]], "relaxed_in": "r²SCAN+rVV10", "starting_structure": "a calculated one from the Open Quantum Materials Database"}, "values": {"electron_mass_mₑ": 0.54, "electron_masses_by_direction_mₑ": {"along b": 0.36, "at 18° from a": 0.5, "at 18° from the normal to the ab plane": 1.2}, "electron_mass_within_layers_mₑ": 0.52, "electron_density_of_states_mass_mₑ": 1.8, "effective_density_of_conduction_states_at_300_K_per_cm3": 6e+19, "conduction_bottom_at": "near k = (0.68, 0.23, 0.17)", "distance_to_the_next_conduction_band_eV": 0.66, "hole_mass_mₑ": 0.42, "hole_masses_by_direction_mₑ": {"at 5° from the normal to the bc plane": 0.19, "at 5° from c": 0.99, "along b": 1.2}, "hole_mass_within_layers_mₑ": 1.1, "hole_density_of_states_mass_mₑ": 0.61, "effective_density_of_valence_states_at_300_K_per_cm3": 1.2e+19, "valence_top_at": "Γ", "distance_to_the_next_valence_band_eV": 0.52}, "ground_state": {"method": "r²SCAN+rVV10", "program": "dft", "energy_above_hull_meV_per_atom": 7, "magnetic_order": "none"}, "notes_on_the_results": {"notes": ["HSE06 puts the conduction bottom at zone-boundary point k = (0.5, 0.5, −0.5), so the electrons' masses may differ from these.", "The remaining notes are on the crystal's structure and ground state.", "The crystal's relaxation began in space group P-1 with 6 atoms in the primitive cell, and ended within 0.03 Å of the higher symmetry of space group C2/m.", "The crystal lies 7 meV per atom above another structure of this formula, one from our own calculations in space group P-1.", "At its size, the gap in r²SCAN+rVV10 is typically 20 to 40% too narrow, by our tests, and can be under half the real one."]}, "run_times": {"this_property": ["r²SCAN+rVV10 single point with band energies, 2 runs (6 atoms, 160 k-points): 9 s (bands at 1 k-point) and 12 s (bands at 121 k-points) on 4 vCPUs (AMD EPYC).", "r²SCAN+rVV10 single point with band energies, 4 runs (6 atoms, 160 k-points): from 7 s (bands at 249 k-points) to 9 s (bands at 320 k-points) on 16 vCPUs (AMD EPYC), summing to 32 s.", "BoltzTraP2, band interpolation and Boltzmann transport (6 atoms, 3 bands, 619 irreducible k-points): 13 s on 4 vCPUs (AMD EPYC).", "Together these used 11 vCPU-minutes."]}}